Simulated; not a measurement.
{"formula": "NaBe2(BO3)F2", "space_group": "C2", "property": "Raman spectrum", "method": {"name": "harmonic modes at Γ, from force constants, Born charges and Raman tensors by perturbation theory in r²SCAN, with Placzek's formula for a powder's areas at 532 nm and 300 K, off resonance", "program": "The DFT code, with our own scripts for the modes, their symmetries and their areas", "known_error": "In our tests on 40 insulators, half of 110 measured Raman lines were met within 1.4%, and nine in ten within 7%; none of those crystals had an imaginary mode at Γ."}, "notes": ["Strongest means of largest area. Widths aren't calculated, and a narrow line may stand taller.", "A mode whose frequency is imaginary or zero has no Raman strength.", "Only a few kinds of bond are examined in naming a mode's motion, so it may also stretch others.", "Polar modes are given at their transverse frequencies, with only the Raman area that is scattered within about 15 cm⁻¹ of those. Their longitudinal and oblique waves scatter at other frequencies, and are left out of the lines, the total and the shares.", "A negative frequency is an imaginary one.", "Stability away from Γ wasn't calculated.", "The remaining notes are on the crystal's structure and ground state.", "The gap in r²SCAN is typically 20 to 30% too narrow, by our tests."], "caution": "Some of these results are doubtful; see the notes after them.", "structure": {"cell": {"a": 12.523, "b": 8.674, "c": 7.582, "beta": 113.76}, "sites": [["Na", "2a", 0, 0, 0], ["Na", "2a", 0, 0.3972, 0], ["Na", "2b", 0, 0.263, 0.5], ["Na", "2b", 0, 0.8555, 0.5], ["Be", "4c", 0.1805, 0.4866, 0.7985], ["Be", "4c", 0.188, 0.7652, 0.3004], ["Be", "4c", 0.2163, 0.0172, 0.8048], ["Be", "4c", 0.2237, 0.2348, 0.3047], ["B", "4c", 0.2104, 0.7539, 0.9749], ["B", "4c", 0.2258, 0.4958, 0.4844], ["O", "4c", 0.1993, 0.6751, 0.8118], ["O", "4c", 0.2048, 0.6739, 0.1268], ["O", "4c", 0.2205, 0.4139, 0.6354], ["O", "4c", 0.2244, 0.6529, 0.4859], ["O", "4c", 0.2328, 0.9099, 0.991], ["O", "4c", 0.2381, 0.4198, 0.3351], ["F", "4c", 0.0543, 0.4416, 0.7532], ["F", "4c", 0.0642, 0.8259, 0.247], ["F", "4c", 0.0888, 0.0594, 0.6938], ["F", "4c", 0.0963, 0.196, 0.1872]], "relaxed_in": "r²SCAN", "starting_structure": "a measured one from the Crystallography Open Database"}, "values": {"lines_allowed_by_symmetry": 105, "strongest_line_cm-1": null, "strongest_line_percent_of_area": null, "strongest_line_efficiency_1e-9_per_cm_per_sr": null, "total_efficiency_1e-9_per_cm_per_sr": null, "lines": [{"frequency_cm-1": -41, "symmetry": "B", "area_percent_of_strongest": null, "kinetic_energy_and_motion": "Na 55%, F 31%"}, {"frequency_cm-1": 49, "symmetry": "B", "area_percent_of_strongest": null, "kinetic_energy_and_motion": "Na 77%"}, {"frequency_cm-1": 68, "symmetry": "B", "area_percent_of_strongest": null, "kinetic_energy_and_motion": "F 43%, Na 29%, O 24%"}, {"frequency_cm-1": 71, "symmetry": "A", "area_percent_of_strongest": null, "kinetic_energy_and_motion": "F 47%, O 35%"}, {"frequency_cm-1": 84, "symmetry": "B", "area_percent_of_strongest": null, "kinetic_energy_and_motion": "Na 51%, F 29%, O 16%"}, {"frequency_cm-1": 85, "symmetry": "A", "area_percent_of_strongest": null, "kinetic_energy_and_motion": "F 47%, O 26%, Na 18%"}, {"frequency_cm-1": 92, "symmetry": "A", "area_percent_of_strongest": null, "kinetic_energy_and_motion": "F 50%, Na 23%, O 20%"}, {"frequency_cm-1": 102, "symmetry": "A", "area_percent_of_strongest": null, "kinetic_energy_and_motion": "F 48%, O 34%"}, {"frequency_cm-1": 106, "symmetry": "B", "area_percent_of_strongest": null, "kinetic_energy_and_motion": "Na 41%, F 35%, O 20%"}, {"frequency_cm-1": 111, "symmetry": "B", "area_percent_of_strongest": null, "kinetic_energy_and_motion": "Na 60%, F 26%"}, {"frequency_cm-1": 115, "symmetry": "B", "area_percent_of_strongest": null, "kinetic_energy_and_motion": "F 69%, O 20%"}, {"frequency_cm-1": 124, "symmetry": "A", "area_percent_of_strongest": null, "kinetic_energy_and_motion": "F 41%, Na 27%, O 26%"}, {"frequency_cm-1": 133, "symmetry": "A", "area_percent_of_strongest": null, "kinetic_energy_and_motion": "F 46%, O 37%"}, {"frequency_cm-1": 141, "symmetry": "B", "area_percent_of_strongest": null, "kinetic_energy_and_motion": "Na 74%, F 17%"}, {"frequency_cm-1": 152, "symmetry": "A", "area_percent_of_strongest": null, "kinetic_energy_and_motion": "Na 47%, F 32%, O 16%"}, {"frequency_cm-1": 164, "symmetry": "B", "area_percent_of_strongest": null, "kinetic_energy_and_motion": "Na 49%, F 32%, O 16%"}, {"frequency_cm-1": 176, "symmetry": "B", "area_percent_of_strongest": null, "kinetic_energy_and_motion": "Na 49%, F 28%, O 18%"}, {"frequency_cm-1": 176, "symmetry": "A", "area_percent_of_strongest": null, "kinetic_energy_and_motion": "F 45%, Na 38%"}, {"frequency_cm-1": 186, "symmetry": "B", "area_percent_of_strongest": null, "kinetic_energy_and_motion": "Na 54%, F 40%"}, {"frequency_cm-1": 188, "symmetry": "A", "area_percent_of_strongest": null, "kinetic_energy_and_motion": "F 44%, Na 40%"}, {"frequency_cm-1": 192, "symmetry": "B", "area_percent_of_strongest": null, "kinetic_energy_and_motion": "Na 44%, F 40%"}, {"frequency_cm-1": 213, "symmetry": "B", "area_percent_of_strongest": null, "kinetic_energy_and_motion": "Na 47%, F 30%, O 19%"}, {"frequency_cm-1": 218, "symmetry": "A", "area_percent_of_strongest": null, "kinetic_energy_and_motion": "Na 37%, O 30%, F 26%"}, {"frequency_cm-1": 224, "symmetry": "B", "area_percent_of_strongest": null, "kinetic_energy_and_motion": "F 58%, Na 31%"}, {"frequency_cm-1": 234, "symmetry": "A", "area_percent_of_strongest": null, "kinetic_energy_and_motion": "F 42%, Na 39%"}, {"frequency_cm-1": 238, "symmetry": "A", "area_percent_of_strongest": null, "kinetic_energy_and_motion": "O 43%, F 35%"}, {"frequency_cm-1": 239, "symmetry": "B", "area_percent_of_strongest": null, "kinetic_energy_and_motion": "F 51%, Na 32%"}, {"frequency_cm-1": 246, "symmetry": "A", "area_percent_of_strongest": null, "kinetic_energy_and_motion": "F 39%, O 30%, Na 22%"}, {"frequency_cm-1": 249, "symmetry": "B", "area_percent_of_strongest": null, "kinetic_energy_and_motion": "F 60%, Na 23%"}, {"frequency_cm-1": 249, "symmetry": "A", "area_percent_of_strongest": null, "kinetic_energy_and_motion": "F 66%"}, {"frequency_cm-1": 259, "symmetry": "A", "area_percent_of_strongest": null, "kinetic_energy_and_motion": "F 51%, Na 22%, O 20%"}, {"frequency_cm-1": 265, "symmetry": "B", "area_percent_of_strongest": null, "kinetic_energy_and_motion": "F 48%, O 33%"}, {"frequency_cm-1": 271, "symmetry": "A", "area_percent_of_strongest": null, "kinetic_energy_and_motion": "F 54%, O 30%"}, {"frequency_cm-1": 281, "symmetry": "B", "area_percent_of_strongest": null, "kinetic_energy_and_motion": "F 55%, O 29%"}, {"frequency_cm-1": 289, "symmetry": "A", "area_percent_of_strongest": null, "kinetic_energy_and_motion": "F 51%, O 27%"}, {"frequency_cm-1": 294, "symmetry": "B", "area_percent_of_strongest": null, "kinetic_energy_and_motion": "F 60%, O 21%"}, {"frequency_cm-1": 305, "symmetry": "B", "area_percent_of_strongest": null, "kinetic_energy_and_motion": "F 45%, O 40%"}, {"frequency_cm-1": 331, "symmetry": "A", "area_percent_of_strongest": null, "kinetic_energy_and_motion": "O 53%, F 22%"}, {"frequency_cm-1": 343, "symmetry": "B", "area_percent_of_strongest": null, "kinetic_energy_and_motion": "O 69%, F 21%"}, {"frequency_cm-1": 346, "symmetry": "A", "area_percent_of_strongest": null, "kinetic_energy_and_motion": "O 52%, F 22%, B 15%"}, {"frequency_cm-1": 347, "symmetry": "A", "area_percent_of_strongest": null, "kinetic_energy_and_motion": "O 46%, F 29%"}, {"frequency_cm-1": 360, "symmetry": "A", "area_percent_of_strongest": null, "kinetic_energy_and_motion": "F 61%, Be 18%, O 16%"}, {"frequency_cm-1": 368, "symmetry": "B", "area_percent_of_strongest": null, "kinetic_energy_and_motion": "O 50%, F 35%"}, {"frequency_cm-1": 374, "symmetry": "B", "area_percent_of_strongest": null, "kinetic_energy_and_motion": "O 55%, F 27%"}, {"frequency_cm-1": 376, "symmetry": "A", "area_percent_of_strongest": null, "kinetic_energy_and_motion": "O 64%, F 24%"}, {"frequency_cm-1": 383, "symmetry": "B", "area_percent_of_strongest": null, "kinetic_energy_and_motion": "O 55%, F 31%"}, {"frequency_cm-1": 403, "symmetry": "A", "area_percent_of_strongest": null, "kinetic_energy_and_motion": "O 59%, Be 19%, F 18%"}, {"frequency_cm-1": 407, "symmetry": "B", "area_percent_of_strongest": null, "kinetic_energy_and_motion": "O 52%, Be 18%, F 16%"}, {"frequency_cm-1": 409, "symmetry": "A", "area_percent_of_strongest": null, "kinetic_energy_and_motion": "O 51%, Be 23%, F 21%"}, {"frequency_cm-1": 414, "symmetry": "B", "area_percent_of_strongest": null, "kinetic_energy_and_motion": "F 41%, O 37%"}, {"frequency_cm-1": 449, "symmetry": "A", "area_percent_of_strongest": null, "kinetic_energy_and_motion": "O 46%, F 36%"}, {"frequency_cm-1": 452, "symmetry": "B", "area_percent_of_strongest": null, "kinetic_energy_and_motion": "O 56%, B 16%"}, {"frequency_cm-1": 455, "symmetry": "B", "area_percent_of_strongest": null, "kinetic_energy_and_motion": "O 55%, B 17%, F 17%"}, {"frequency_cm-1": 462, "symmetry": "A", "area_percent_of_strongest": null, "kinetic_energy_and_motion": "O 42%, F 37%"}, {"frequency_cm-1": 465, "symmetry": "A", "area_percent_of_strongest": null, "kinetic_energy_and_motion": "O 48%, F 35%"}, {"frequency_cm-1": 490, "symmetry": "B", "area_percent_of_strongest": null, "kinetic_energy_and_motion": "O 46%, Be 29%, B 16%"}, {"frequency_cm-1": 530, "symmetry": "B", "area_percent_of_strongest": null, "kinetic_energy_and_motion": "O 50%, Be 30%"}, {"frequency_cm-1": 558, "symmetry": "B", "area_percent_of_strongest": null, "kinetic_energy_and_motion": "Be 48%, O 40%"}, {"frequency_cm-1": 564, "symmetry": "B", "area_percent_of_strongest": null, "kinetic_energy_and_motion": "O 52%, Be 33%"}, {"frequency_cm-1": 601, "symmetry": "B", "area_percent_of_strongest": null, "kinetic_energy_and_motion": "O 61%, B 18%"}, {"frequency_cm-1": 644, "symmetry": "A", "area_percent_of_strongest": null, "kinetic_energy_and_motion": "O 47%, Be 41%"}, {"frequency_cm-1": 649, "symmetry": "B", "area_percent_of_strongest": null, "kinetic_energy_and_motion": "Be 69%, O 22%"}, {"frequency_cm-1": 655, "symmetry": "A", "area_percent_of_strongest": null, "kinetic_energy_and_motion": "Be 63%, O 26%"}, {"frequency_cm-1": 662, "symmetry": "A", "area_percent_of_strongest": null, "kinetic_energy_and_motion": "O 52%, Be 34%"}, {"frequency_cm-1": 669, "symmetry": "A", "area_percent_of_strongest": null, "kinetic_energy_and_motion": "Be 49%, O 41%"}, {"frequency_cm-1": 673, "symmetry": "A", "area_percent_of_strongest": null, "kinetic_energy_and_motion": "Be 48%, O 33%, B 17%"}, {"frequency_cm-1": 686, "symmetry": "A", "area_percent_of_strongest": null, "kinetic_energy_and_motion": "Be 46%, B 29%, O 22%"}, {"frequency_cm-1": 691, "symmetry": "B", "area_percent_of_strongest": null, "kinetic_energy_and_motion": "Be 43%, B 34%, O 21%"}, {"frequency_cm-1": 718, "symmetry": "A", "area_percent_of_strongest": null, "kinetic_energy_and_motion": "Be 42%, B 32%, O 24%"}, {"frequency_cm-1": 720, "symmetry": "B", "area_percent_of_strongest": null, "kinetic_energy_and_motion": "B 44%, O 25%, Be 19%"}, {"frequency_cm-1": 736, "symmetry": "A", "area_percent_of_strongest": null, "kinetic_energy_and_motion": "Be 37%, O 32%, B 29%"}, {"frequency_cm-1": 748, "symmetry": "B", "area_percent_of_strongest": null, "kinetic_energy_and_motion": "Be 63%, O 28%"}, {"frequency_cm-1": 750, "symmetry": "B", "area_percent_of_strongest": null, "kinetic_energy_and_motion": "O 38%, Be 33%, B 28%"}, {"frequency_cm-1": 761, "symmetry": "A", "area_percent_of_strongest": null, "kinetic_energy_and_motion": "Be 49%, O 33%, B 17%"}, {"frequency_cm-1": 768, "symmetry": "B", "area_percent_of_strongest": null, "kinetic_energy_and_motion": "Be 50%, O 42%"}, {"frequency_cm-1": 774, "symmetry": "B", "area_percent_of_strongest": null, "kinetic_energy_and_motion": "Be 59%, O 38%"}, {"frequency_cm-1": 784, "symmetry": "A", "area_percent_of_strongest": null, "kinetic_energy_and_motion": "Be 53%, O 35%"}, {"frequency_cm-1": 787, "symmetry": "B", "area_percent_of_strongest": null, "kinetic_energy_and_motion": "Be 54%, O 42%"}, {"frequency_cm-1": 806, "symmetry": "A", "area_percent_of_strongest": null, "kinetic_energy_and_motion": "O 62%, Be 34%"}, {"frequency_cm-1": 820, "symmetry": "B", "area_percent_of_strongest": null, "kinetic_energy_and_motion": "Be 52%, O 43%"}, {"frequency_cm-1": 822, "symmetry": "A", "area_percent_of_strongest": null, "kinetic_energy_and_motion": "Be 56%, O 40%"}, {"frequency_cm-1": 830, "symmetry": "B", "area_percent_of_strongest": null, "kinetic_energy_and_motion": "Be 51%, O 43%"}, {"frequency_cm-1": 832, "symmetry": "A", "area_percent_of_strongest": null, "kinetic_energy_and_motion": "Be 55%, O 38%"}, {"frequency_cm-1": 839, "symmetry": "B", "area_percent_of_strongest": null, "kinetic_energy_and_motion": "Be 60%, O 31%"}, {"frequency_cm-1": 854, "symmetry": "B", "area_percent_of_strongest": null, "kinetic_energy_and_motion": "Be 70%"}, {"frequency_cm-1": 857, "symmetry": "A", "area_percent_of_strongest": null, "kinetic_energy_and_motion": "Be 63%, O 24%"}, {"frequency_cm-1": 870, "symmetry": "B", "area_percent_of_strongest": null, "kinetic_energy_and_motion": "Be 59%, O 31%"}, {"frequency_cm-1": 874, "symmetry": "B", "area_percent_of_strongest": null, "kinetic_energy_and_motion": "Be 63%, O 25%"}, {"frequency_cm-1": 875, "symmetry": "A", "area_percent_of_strongest": null, "kinetic_energy_and_motion": "Be 71%"}, {"frequency_cm-1": 876, "symmetry": "B", "area_percent_of_strongest": null, "kinetic_energy_and_motion": "Be 73%"}, {"frequency_cm-1": 885, "symmetry": "A", "area_percent_of_strongest": null, "kinetic_energy_and_motion": "Be 68%, O 18%"}, {"frequency_cm-1": 902, "symmetry": "A", "area_percent_of_strongest": null, "kinetic_energy_and_motion": "Be 58%, O 31%"}, {"frequency_cm-1": 907, "symmetry": "A", "area_percent_of_strongest": null, "kinetic_energy_and_motion": "Be 59%, O 27%"}, {"frequency_cm-1": 992, "symmetry": "A", "area_percent_of_strongest": null, "kinetic_energy_and_motion": "O 91%"}, {"frequency_cm-1": 1053, "symmetry": "B", "area_percent_of_strongest": null, "kinetic_energy_and_motion": "O 73%, Be 26%"}, {"frequency_cm-1": 1063, "symmetry": "A", "area_percent_of_strongest": null, "kinetic_energy_and_motion": "O 70%, Be 28%"}, {"frequency_cm-1": 1070, "symmetry": "B", "area_percent_of_strongest": null, "kinetic_energy_and_motion": "O 73%, Be 26%"}, {"frequency_cm-1": 1302, "symmetry": "A", "area_percent_of_strongest": null, "kinetic_energy_and_motion": "B 73%, O 25%; stretches B–O"}, {"frequency_cm-1": 1308, "symmetry": "B", "area_percent_of_strongest": null, "kinetic_energy_and_motion": "B 74%, O 25%; stretches B–O"}, {"frequency_cm-1": 1360, "symmetry": "A", "area_percent_of_strongest": null, "kinetic_energy_and_motion": "B 72%, O 25%; stretches B–O"}, {"frequency_cm-1": 1362, "symmetry": "A", "area_percent_of_strongest": null, "kinetic_energy_and_motion": "B 72%, O 25%; stretches B–O"}, {"frequency_cm-1": 1364, "symmetry": "A", "area_percent_of_strongest": null, "kinetic_energy_and_motion": "B 72%, O 24%; stretches B–O"}, {"frequency_cm-1": 1382, "symmetry": "B", "area_percent_of_strongest": null, "kinetic_energy_and_motion": "B 70%, O 26%; stretches B–O"}, {"frequency_cm-1": 1413, "symmetry": "B", "area_percent_of_strongest": null, "kinetic_energy_and_motion": "B 71%, O 27%; stretches B–O"}, {"frequency_cm-1": 1424, "symmetry": "B", "area_percent_of_strongest": null, "kinetic_energy_and_motion": "B 70%, O 27%; stretches B–O"}], "optical_modes_by_where_symmetry_allows_them": {"Raman and infrared": "51A + 54B"}, "mean_electronic_permittivity": 2.13}, "ground_state": {"method": "r²SCAN", "program": "dft", "energy_above_hull_meV_per_atom": 6, "magnetic_order": "none"}, "notes_on_the_results": {"notes": ["Its lines under 50 cm⁻¹ aren't counted among the strongest, in the shares or in the efficiencies. They lie close to the laser's own line, and their areas go nearly as the inverse square of an unsure frequency. As calculated, and in percent of the strongest line above 50 cm⁻¹, the area is 8 at 49 cm⁻¹.", "By the unsettled areas, the line of largest area above 50 cm⁻¹, at 360 cm⁻¹ and of symmetry A, has an efficiency of 5.97 × 10⁻⁹ per cm and steradian, and 26% of the area of all the transverse lines above 50 cm⁻¹. Together, they have 23.0 × 10⁻⁹ per cm and steradian.", "The line at 992 cm⁻¹ is 87% as strong as the strongest, so a small error could make them change places.", "No strongest line or area counts as a value, since the structure is unstable as calculated.", "In the vibration at 360 cm⁻¹, with the largest move of an atom taken as 0.1 Å, the first-order changes of length include +0.01 to +0.03 Å for Be–F (1.52 to 1.53 Å long), +0.01 to +0.04 Å for Be–O (1.62 to 1.67 Å long, and changing most at 1.63) and −0.08 to −0.01 Å for Na–F (2.23 to 2.37 Å long, and changing most at 2.28).", "For the three strongest lines above 50 cm⁻¹ by the unsettled areas, the sites with at least 15% of the kinetic energy are: F4 (16%), F2 (15%) and F1 (15%) in the A line at 360 cm⁻¹; O2 (19%), O1 (18%) and O5 (16%) in the A line at 992 cm⁻¹; Na1 (16%) in the A line at 218 cm⁻¹. An element's sites are numbered in the structure's order.", "An imaginary frequency means that in r²SCAN the crystal would distort along that vibration. Moving the atoms along the vibration at 41i cm⁻¹ would lower the space group to P1."]}, "run_times": {"this_property": ["r²SCAN DFPT Γ-point phonons, permittivity and Born charges with their ground state (36 atoms, 24 k-points, further k-points of its own for the field's response): 2.6 min on 16 vCPUs (Intel Xeon).", "r²SCAN DFPT Raman tensors and χ⁽²⁾ with their ground state (36 atoms, 2×2×2 k-mesh, 3×3×3 k-mesh for the density and further k-points of its own for the field's response): 74 s on 16 vCPUs (Intel Xeon).", "Together these used 61 vCPU-minutes."]}}